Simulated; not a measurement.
{"formula": "CoSb3", "space_group": "Im-3", "property": "an insulator's quasiparticle gap, as photoemission measures it", "method": {"name": "G₀W₀, starting from the crystal as relaxed in r²SCAN", "program": "dft", "settings": {"start": "r²SCAN"}, "as_run": ["G₀W₀ from r²SCAN, by the DFT code, on the structure that r²SCAN relaxed in the DFT code, with the screening's full dependence on frequency and without spin–orbit coupling or phonons."], "by_quantity": ["band gap, least direct gap: G₀W₀ from r²SCAN"], "in_general": "One step of many-body perturbation theory corrects a starting functional's band edges for screened exchange and correlation. Excitons, phonons and spin–orbit coupling, which usually lower absorption edges, are left out. Started from r²SCAN it averaged 0.1 eV above 24 simple solids' measured gaps, and started from HSE06 0.3, scattering by 0.2. Those tests extrapolated the basis, where this calculation takes the DFT code's correction for it, and their errors needn't hold where compact d or f levels form a band edge. The DFT code calculates the quasiparticle levels. Our own scripts extrapolate them in k-points, apply the DFT code's correction for the incomplete basis, interpolate the corrections onto the crystal's denser bands, and for heavy atoms may estimate spin–orbit coupling from its effect in r²SCAN."}, "notes": ["G₀W₀ from r²SCAN, by the DFT code, on the structure that r²SCAN relaxed in the DFT code, with the screening's full dependence on frequency and without spin–orbit coupling or phonons."], "caution": "Some of these results are doubtful; see the notes after them.", "values": {"band_gap_by_G₀W₀_from_r²SCAN_in_eV": 0.62, "least_direct_gap_by_G₀W₀_from_r²SCAN_in_eV": 0.62, "excess_of_the_least_direct_gap_over_the_band_gap_by_G₀W₀_from_r²SCAN_in_eV": 0}, "structure": {"cell": {"a": 9.056}, "sites": [["Co", "8c", 0.25, 0.25, 0.25], ["Sb", "24g", 0, 0.1586, 0.334]], "relaxed_in": "r²SCAN", "starting_structure": "a measured one from the Crystallography Open Database"}, "notes_on_the_results": {"notes": ["Band gap by G₀W₀: 0.62 eV, direct, at Γ.", "In r²SCAN, G₀W₀'s two edge states lie 0.43 eV apart. With bare exact exchange in place of r²SCAN's exchange and correlation they would lie 3.9 eV apart, so screening takes back 3.2 eV. The quasiparticles' weights Z are 0.77 at the top and 0.69 at the bottom.", "Convergence: 32 k-points, with the screening and the empty bands cut off at 100 eV, give an unconverged 1.31 eV between the final edge states. Extrapolating the mesh, from 16 and 32 points, changes that by +0.03 eV. The DFT code's own correction for the incomplete basis, taken from two further runs on that finer mesh, one without it and one with it and with the program's own choice of bands and screening cutoff, changes those states' separation by −0.71 eV. The numerical error is about ±0.29 eV, mostly from the basis. That error's share from the basis isn't measured for this crystal, but is taken as 40% of the correction, and at least 0.25 eV.", "The compact d levels of Co converge very slowly with the basis in GW, so where they form a band edge, the gap rests on the DFT code's correction for that basis, and may be off by a few tenths of an eV. But its accuracy isn't established for Co, where the error may be larger. If the gap lies between d levels of Co, it is among the least sure in GW, and two starts can differ by over 0.5 eV. Spin–orbit coupling narrows r²SCAN's gap by 0.03 eV, and with its effect on each edge G₀W₀ would give about 0.59 eV."], "on_the_method": {"caveats": ["The compact d levels of Co converge very slowly with the basis in GW, so where they form a band edge, the gap rests on the DFT code's correction for that basis, and may be off by a few tenths of an eV. But its accuracy isn't established for Co, where the error may be larger.", "The numerical error is about ±0.29 eV, mostly from the basis. That error's share from the basis isn't measured for this crystal, but is taken as 40% of the correction, and at least 0.25 eV."], "uncertainty_of_the_calculation": {"band gap": "0.29 eV"}}}, "run_times": {"this_calculation": ["G₀W₀@r²SCAN quasiparticle energies with their ground state, 2 runs (16 atoms, 967 bands, 100 eV screening cutoff): 2.3 min (16 k-points) and 13 min (32 k-points) on 16 vCPUs (AMD EPYC).", "G₀W₀@r²SCAN quasiparticle energies without the basis correction, with their ground state (16 atoms, 32 k-points, 967 bands, 100 eV screening cutoff): 86 s on 16 vCPUs (Intel Xeon).", "G₀W₀@r²SCAN quasiparticle energies with the basis correction, with their ground state (16 atoms, 32 k-points, 621 bands, 100 eV screening cutoff): 84 s on 16 vCPUs (Intel Xeon).", "r²SCAN single point with band energies (16 atoms, 4×4×4 k-mesh, bands at 3 k-points): 11 s on 4 vCPUs (AMD EPYC).", "r²SCAN+SOC single point with band energies (16 atoms, 4×4×4 k-mesh, with a search for the band edges over many further k-points): 4.8 min on 16 vCPUs (AMD EPYC).", "Together these used 6.0 vCPU-hours."]}}